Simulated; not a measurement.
{"formula": "SrSeO3", "space_group": "P2_1/c", "property": "point defect", "of": {"defect": "S on O's site", "site": ["O", "4e", 0.3539, -0.0628, 0.7657]}, "method": {"name": "DD-RSH-CAM supercell at one k-point, with the atoms held where r²SCAN+rVV10 left them after a search in PBEsol, and corrected for its size", "program": "VASP 6.6.1, with our DFT code for the band gap and the permittivities, and pydefect 0.10.1 for the correction"}, "notes": ["Charges from +4 to −2 were calculated, in a supercell of 80 atoms whose images lie 11.4 Å apart. There, at one mean-value k-point, away from Γ, VASP relaxed 25 defect structures with PBEsol, and then, with r²SCAN+rVV10, the best at each charge that the defect held. A relaxation stops, often at its first step in the second functional, once it is predicted to gain under 4 meV more in the first or 8 meV in the second, and that gain is counted. One that runs out of steps may have up to 50 meV left. The size correction (after Kumagai and Oba) uses a static permittivity of 9.1 to 16.7 by axis. Of three sites it is on the one that is lowest at a charge of 0, by 0.82 and 1.16 eV in PBEsol. Its other charges were started only there, and on another site its levels may differ.", "No charge more positive than +4 was calculated, though it may reach one, so a level may be missing. An electron that might trap itself beside it wasn't sought. Only the nearest neighbours are listed, so longer bonds may be left out.", "The remaining notes are on the crystal's structure and ground state.", "The gap in r²SCAN+rVV10 is typically 20 to 30% too narrow, by our tests."], "caution": "Some of these results are doubtful; see the notes after them.", "structure": {"cell": {"a": 5.706, "b": 6.486, "c": 8.132, "beta": 95.38}, "sites": [["Sr", "4e", 0.1454, 0.215, 0.1746], ["Se", "4e", 0.3424, 0.6927, 0.0823], ["O", "4e", 0.0966, 0.6584, 0.5973], ["O", "4e", 0.3539, -0.0628, 0.7657], ["O", "4e", 0.2296, 0.5087, 0.9479]], "relaxed_in": "r²SCAN+rVV10", "starting_structure": "a calculated one from the Alexandria database"}, "values": {"host_band_gap_eV": 7.61, "stable_charges": null, "transition_levels": [{"charges": "+4/0", "above_valence_band_eV": 1.65, "below_conduction_band_eV": 5.97}, {"charges": "0/-2", "above_valence_band_eV": null, "below_conduction_band_eV": null}]}, "ground_state": {"method": "r²SCAN+rVV10", "program": "our DFT code", "energy_above_hull_meV_per_atom": 71, "magnetic_order": "none"}, "notes_on_the_results": {"notes": ["VASP then ran DD-RSH-CAM on eight of the defect's structures and on the perfect cell, with the atoms held. Those are the states that were stable in r²SCAN or might become so, and the hybrid hasn't tested any other charge. The valence-band top is the perfect cell's highest level, moved by r²SCAN's step from its k-point to the true top, and the gap of 7.6 eV is DD-RSH-CAM's by our DFT code. DD-RSH-CAM's share of exact exchange falls from 100% at short range to 30% at long range, which is the inverse of the crystal's electronic permittivity, and is half way between at 0.3 Å.", "The study in r²SCAN has these doubts. At a charge of −2, but for the move of the conduction-band bottom to HSE06's, electrons are bound hardly more deeply than in the perfect crystal, if at all, and may lie on the host. So that charge isn't counted. By this method a hole also traps itself in the perfect crystal, by 0.68 eV, so no more than the rest of its depth binds it to the defect. Whether a charge more negative than 0 is stable isn't known, since that turns on an energy that this method can't give. The hybrid ran only on its structures, so a level beside a charge of −2 isn't settled here either.", "As the Fermi level rises through the gap, the defect's charge seems to go from +4 to 0, then −2. (+4/0) lies 1.65 eV above the valence-band top and 5.97 eV below the conduction-band bottom. It takes more than one electron at once (negative U), and there the charge +3 lies 0.30 eV higher, +2 lies 0.19 eV higher and +1 lies 0.15 eV higher. (0/−2) isn't settled, and came out 5.18 eV above the valence-band top and 2.43 eV below the conduction-band bottom. It takes more than one electron at once (negative U), and there the charge −1 lies 0.27 eV higher.", "Counting from the valence-band top, the study from r²SCAN+rVV10's energies, in HSE06's gap of 5.9 eV, has (+4/+1) unsettled at 0.51 eV; (+1/0) at 1.02 eV; (0/−2) at 4.05 eV. That puts (+1/0) 4.86 eV and (0/−2) 1.83 eV below HSE06's conduction-band bottom. That study's energy at a charge of +1 isn't plain r²SCAN's, whose self-interaction tends to spread a carrier. The trapped hole's energy is taken from its orbital, as calculated in the same structure without that carrier. Not all of that study's levels are settled.", "At a charge of 0, it has 3 Se at 2.19 to 3.04 Å and 2 Sr at 2.95 to 3.06 Å, where O had 3 Se at 1.71 to 3.15 Å and 2 Sr at 2.62 to 3.02 Å, and lies 0.4 Å off the site. At a charge of −2, it has 3 Se at 2.73 to 3.13 Å, 4 Sr at 2.84 to 3.00 Å and 4 O at 3.03 to 3.32 Å, where O had 1 Se at 1.71 Å, 3 Sr at 2.62 to 3.10 Å and 2 O at 3.23 to 3.26 Å, and lies 1.0 Å off the site. At a charge of +4, it has 1 O at 1.56 Å, where O had 1 Se at 1.71 Å (of which 1 Se is now 3.88 Å away), and lies 1.5 Å off the site, and one O atom has moved 2.7 Å towards the defect's site.", "At a charge of +4, DD-RSH-CAM leaves a force of 3.1 eV/Å, net of any in the perfect cell, on an atom, so that state might gain up to some tenths of an eV by relaxing. With self-interaction taken out, the study in r²SCAN traps a hole 1.02 eV from the valence-band top, at a charge of +1. Methods can differ by half an eV or more on such a carrier, even on one structure.", "In the study in r²SCAN, the last hole at a charge of +4 is bound hardly more deeply, if at all, than one that traps itself in the perfect crystal, which gains 0.68 eV with its self-interaction avoided. So it may belong or pass to the host, and that charge may not be stable. In our tests on nine oxides of Zn, Cd or main-group metals, DD-RSH-CAM's gap was always wider than the measured one, by 0.7 eV on average. So this gap may be too wide, and levels may lie nearer one edge or both than is given.", "The remaining notes are on the crystal's structure and ground state.", "The crystal's relaxation moved far from the starting structure.", "The crystal's strongest bonds, judged by their lengths, formed layers before its relaxation, and now form a three-dimensional network.", "The crystal lies 71 meV per atom above another structure of this formula, a measured one (COD 2213989) in space group P2_1/m."], "on_the_method": {"known_error": "This sort of defect wasn't checked systematically, but donors' levels deeper than 0.1 eV were 0.4 eV from measured ones on average, and anion vacancies' 0.2 eV."}}, "run_times": {"this_property": ["Our DFT code, r²SCAN DFPT permittivity and Born charges with their ground state (20 atoms, 36 k-points, further k-points of its own for the field's response): 15 s on 16 vCPUs (Intel Xeon).", "Our DFT code, RPA@r²SCAN dielectric matrix at one q-point with its ground state (20 atoms, 2 k-points, 1,250 empty bands, 150 eV screening cutoff): 36 s on 16 vCPUs (Intel Xeon).", "Our DFT code, DD-RSH-CAM single point (20 atoms, 24 k-points): 51 s on 16 vCPUs (Intel Xeon).", "Our DFT code, DD-RSH-CAM's screened stand-in single point with band energies (20 atoms, 24 k-points, bands at 1 k-point): 74 s on 16 vCPUs (Intel Xeon).", "Our DFT code, r²SCAN single point (20 atoms, 36 k-points): 25 s on 4 vCPUs (Intel Xeon).", "Our DFT code, r²SCAN single point (20 atoms, 126 k-points): 17 s on 16 vCPUs (Intel Xeon).", "Our DFT code, r²SCAN single point with band energies (20 atoms, 36 k-points, bands at 94 k-points): 16 s on 16 vCPUs (Intel Xeon).", "Our DFT code, r²SCAN single point with band energies, 2 runs (20 atoms): 23 s (60 k-points, bands at 4 k-points) and 28 s (36 k-points, bands at 10 k-points) on 4 vCPUs (Intel Xeon).", "Our DFT code, HSE06 single point (20 atoms, 24 k-points): 51 s on 16 vCPUs (Intel Xeon).", "Our DFT code, r²SCAN DFPT Γ-point phonons, permittivity and Born charges with their ground state (20 atoms, 36 k-points, further k-points of its own for the field's response): 45 s on 16 vCPUs (Intel Xeon).", "pydefect, finite-size charge corrections, 39 runs: 1 to 3 s each on 4 vCPUs, summing to 78 s.", "Its runs, timed or not, include those on the perfect crystal, and the semilocal search for the defect's structures."]}}